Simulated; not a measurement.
{"formula": "Sr2MnNbO6", "space_group": "I4/m", "property": "refractive index and optical absorption", "method": {"name": "r²SCAN+U by independent particles, moved to HSE06's gap, without excitons, local fields, phonons or spin–orbit coupling", "program": "dft", "known_error": "We have no test on magnets, and in our tests on 54 other crystals with direct gaps over 1.2 eV, it missed the refractive index measured below the gap by 3% on average."}, "notes": ["HSE06 can hold up moments and open a false gap in a compound that is really a metal, as many with one d electron or a mixed valence are.", "The onsets share the error of HSE06's gap. In our tests on 44 magnetic insulators of 3d metals, HSE06 missed the measured gap, mostly an edge of absorption, by 0.7 eV on average, and was usually too wide.", "The remaining notes are on the crystal's structure and ground state.", "In our tests on oxides, the gap in r²SCAN with a U missed measured ones by 0.5 eV on average, and was about as often too wide as too narrow.", "r²SCAN+U can choose the wrong magnetic order, or give one to a crystal that really has none."], "caution": "Some of these results are doubtful; see the notes after them.", "values": {"refractive_index_at_long_wavelengths": 2.17, "electronic_permittivity": 4.72, "refractive_index_at_589_nm": 2.31, "refractive_index_at_589_nm_by_polarisation": {"across c": 2.34, "along c": 2.24}, "birefringence_at_long_wavelengths": 0.014, "birefringence_at_589_nm": 0.112, "abbe_number": null, "onset_of_direct_absorption_at_1_per_μm_eV": 2.37, "onset_above_band_gap_eV": 0.6, "onset_of_direct_absorption_at_10_per_μm_eV": 3.16, "direct_absorption_at_589_nm_per_μm": 0, "efficiency_of_an_ideal_solar_cell_0.5_μm_thick_by_direct_absorption_percent": 10.4}, "structure": {"cell": {"a": 5.675, "c": 7.766}, "sites": [["Sr", "4d", 0, 0.5, 0.25], ["Mn", "2a", 0, 0, 0], ["Nb", "2b", 0, 0, 0.5], ["O", "4e", 0, 0, 0.243], ["O", "8h", 0.223, 0.2899, 0]], "relaxed_in": "r²SCAN+U (U = 1.7 eV on Mn)", "starting_structure": "a calculated one from the Materials Project"}, "ground_state": {"method": "r²SCAN+U", "program": "dft", "energy_above_hull_meV_per_atom": 9, "magnetic_order": "antiferromagnetic"}, "notes_on_the_results": {"notes": ["Every transition is moved up by 1.48 eV, which makes the least direct gap 2.34 eV, as in HSE06. The band gap in HSE06 is 1.77 eV, and without phonons nothing is absorbed between the two.", "The transition across r²SCAN+U's least direct gap is weak: its Kane energy 2|p|²/m is 0.05 eV, as a mean over polarisations (0.07 across c and 0.00 along c). No transition at that point up to 3.0 eV higher has a mean Kane energy of 1 eV.", "Some polarisation reaches 1 per μm at 2.34 eV, and at 2.86 eV all of them do, a spread of 0.52 eV. By axis, it is first reached at 2.35 eV across c and 2.86 eV along c.", "Up to 9 eV, the mean ε₂, smoothed, has peaks of 1.4 at 2.9 eV, 1.6 at 4.6 eV and 8.4 at 6.6 eV.", "The mean index rises by 0.1748 from 656 to 486 nm, for an Abbe number of 7.5, which doesn't count, since the crystal absorbs at or near those wavelengths.", "Sunlight (AM1.5G) offers 20.4 mA/cm² above the band gap of 1.77 eV, of which a film 500 nm thick on a mirror, with no reflection at its front, absorbs 7.8 by direct transitions. With only the radiative loss of a perfect absorber with that gap, a film's efficiency would be 10.4%. With so indirect a gap a real film also absorbs with a phonon's help, as silicon does, and could be far more efficient. That is as uncertain as the absorption near the edge.", "The shift exceeds the gap that it corrects, so the strength of the absorption near the edge is uncertain. Where that absorption is strong, the index is uncertain too, even at long wavelengths. In a magnet one shift for all transitions is crude, and those within an ion's own shell, which colour many such crystals, are missing.", "The order of its spins splits polarisations that the given structure makes alike, so the spread of the onsets is unsure, and the birefringence may owe something to that order.", "The remaining notes are on the crystal's structure and ground state.", "The crystal lies 9 meV per atom above another structure of this formula, one from the Materials Project in space group P2_1/m."]}, "run_times": {"this_property": ["HSE06 single point with band energies (20 atoms, 30 k-points, bands at 3 k-points, spin-polarised): 70 s on 16 vCPUs (AMD EPYC).", "r²SCAN+U single point with independent-particle optics, 2 runs (20 atoms, 192 k-points, spin-polarised): 61 s (1 k-point for the optics, 66 empty bands) and 28 min (96 empty bands) on 16 vCPUs (AMD EPYC).", "Together these used 8.0 vCPU-hours."]}}